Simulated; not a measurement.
{"formula": "Zr2Rh3Al", "space_group": "P6_3/mmc", "property": "optical response and colour of a metal", "method": {"name": "r²SCAN", "program": "dft", "known_error": "In our tests on 21 metals, its reflectance near 633 nm missed the measured one by 4 percentage points in the median, but by 19 to 28 in copper, TiN and AuAl₂, and in an earlier test by 38 in VN."}, "notes": ["The spectrum is that of independent particles, without local fields or spin–orbit coupling. The free electrons' damping isn't calculated, but taken as 0.1 eV. The transitions between bands are smeared by 0.1 eV, and their lifetimes, which would smooth peaks and dips, are left out.", "A reflectance is a flat surface's at normal incidence, and the colour is that of its mirror reflection in daylight. They and ε are means over polarisations. The film is free-standing and has that mean ε, and the sunlight is AM1.5G. The sphere is far smaller than the wavelength, and a value for a range is a mean over photon energy. The dip is the lowest clear local minimum from 390 to 750 nm, and its place is only rough.", "The lowest plasmon is taken as the first energy at which ε₁ rises through zero with an ε₂ under 2, or under 5 if that zero is sharp. The strongest peak of energy loss can lie far higher. Over 8 eV ε₁ often grazes zero, so the plasmon can be many eV wide, and another zero could have counted. Its energy hasn't been tested against measurement."], "values": {"unscreened_plasma_energy_of_free_electrons_eV": 3.59, "least_unscreened_plasma_energy_over_polarisations_eV": 2.94, "polarisation_of_plasmon_and_onset": "along c", "lowest_plasmon_eV": 17.69, "interband_onset_eV": null, "reflectance_percent": {"450 nm": 57, "550 nm": 61, "633 nm": 64, "650 nm": 64}, "permittivity_at_633_nm": {"ε1": -7.2, "ε2": 32}, "dip_in_reflectance": {"wavelength_nm": 490, "reflectance_percent": 56}, "interband_ε2": {"0.5 eV": 83, "0.75 eV": 51, "1 eV": 33, "1.25 eV": 41, "1.5 eV": 43, "2 eV": 30, "3 eV": 20, "5 eV": 9.3}, "plasmonic_quality_−ε1/ε2_at_633_nm": 0.23, "colour_CIELAB": {"L*": 82, "a*": 3, "b*": 3, "C*": 4}, "sunlight_absorbed_by_an_opaque_piece_percent": 37, "daylight_through_a_10_nm_film_percent": 18, "width_of_hyperbolic_range_eV": 0.0, "absorption_of_a_small_sphere_in_water_um2_per_um3": {"400 to 700 nm": 11, "700 to 1350 nm": 3.3}, "mean_interband_ε2_from_800_to_2500_nm": 47}, "structure": {"cell": {"a": 5.393, "c": 7.761}, "sites": [["Zr", "4f", "1/3", "2/3", 0.0585], ["Rh", "6h", 0.83, 0.66, 0.25], ["Al", "2a", 0, 0, 0]], "relaxed_in": "r²SCAN", "starting_structure": "a calculated one from the Open Quantum Materials Database"}, "ground_state": {"method": "r²SCAN", "program": "dft", "energy_above_hull_meV_per_atom": 85, "magnetic_order": "none"}, "notes_on_the_results": {"notes": ["The free electrons' plasma energy is 3.59 eV (2.9 across c and 4.6 along c). The plasmon is given for light polarised along c, where the crystal conducts best. That polarisation's ε₁ first rises through zero at 1.10 eV, but with an ε₂ of 33 that is too damped to count as a plasmon. The lowest zero that is sharp, or has little loss, is the plasmon at 17.69 eV.", "Up to 8 eV, the mean ε₂ of the transitions between bands has a local peak of 44 at 1.4 eV. For light polarised along c, the ε₂ of the transitions between bands is already over 1 at 0.3 eV, the lowest energy that is looked at, so no onset is given. A clear window, in which it stays under 1 just above the plasmon, is looked for only where the plasmon lies under 5 eV.", "At 633 nm, by axis, ε is −10 + 37i across c and −1.5 + 21i along c. Depending on the polarisation, it reflects 68% across c and 56% along c, a contrast of 12 points.", "The absorption of a small sphere of it in water has no strong, clear peak between 0.5 and 5 eV, but rises to 60 μm² per μm³ by 5 eV. The sphere's plasmon needs ε₁ near −3.5 and a small ε₂.", "From 2.02 eV to 2.71 eV, ε₁ is negative for one polarisation and positive for another, and that is the widest of several such stretches. But to count as hyperbolic it has to be larger in size than ε₂ in both, and no such range is 0.05 eV wide. Within that stretch it comes nearest at 2.40 eV, where ε is −7.2 + 18i across c and 8.4 + 21i along c."]}, "run_times": {"this_property": ["r²SCAN single point with independent-particle optics (12 atoms, 384 k-points, 191 bands, k·p interpolation between the k-points): 3.4 min on 4 vCPUs (Intel Xeon)."]}}